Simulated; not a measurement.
{"material": "Ni₂In₃ on Si(111)", "family": "metallic compounds on silicon and germanium", "design": {"semiconductor": "Si", "face": "(111)", "contact": "Ni2In3"}, "name": "Ni₂In₃ on Si(111)", "semiconductor": "Si", "semiconductor_face": "(111)", "contact": "Ni2In3", "contact_structure": "relaxed from COD 1538148", "contact_space_group": "P-3m1", "spin": "none, so any magnetic order is left out", "terminating_element": null, "segregated_element": null, "method": "Periodic cells of alternating semiconductor and contact, each with two interfaces and its own orientation of the contact, which takes the strain. The learned potential PET-MAD chose each cell's endings and arrangement. Our DFT code then relaxed all but the semiconductor's middle in r²SCAN (PAW, 480 eV). A barrier joins r²SCAN's Fermi level to the bulk's HSE06 band edges through the electrostatic potential in that middle, with spin–orbit coupling in the valence edge. It and the interface energy are means of the cell's two interfaces. The interface energy is against the bulk semiconductor and the strained contact, whose strain energy is the learned potential's, at the chemical potentials given, which are in the middle of any range that is left free, and against the pure element for any added atoms. That with no reservoir has each cell at the potentials that favour it least, of those that the two crystals allow. A relaxation has settled once its forces are under 0.12 eV/Å and the next step promises under 0.03 eV, or once they are under 0.35 eV/Å and two steps have gained under 0.03 eV.", "check_against_measurements": {"summary": "This method failed its comparison with measurements on such contacts. Against published barriers of 12 compound contacts on Si and Ge, half of them sputtered nitrides and most with one reading, it was 0.30 eV off (root mean square). The difference between two contacts was 0.36 eV off, which is worse than the 0.26 eV of predicting none, and had the right sign in only 7 of 18 pairs that differ by 0.2 eV or more. Three of the nitrides, including the worst miss, had an amorphous layer at the interface, which the calculation lacks, but it fails without them too. SiGe and interface energies are unchecked. So these values are this method's, and aren't known to be a real contact's.", "properties": {}}, "notes": ["every interface is clean and at 0 K; the search lets the outer 3 to 4 Å of each crystal mix, which for a reactive metal can take up most or all of the contact, as that may be only 11 Å thick", "the search is short and can miss the lowest arrangement, and the barriers have no image lowering or band bending", "the k-mesh is shifted to leave out the zone's centre, so states at a band's very edge aren't sampled; a negative barrier means that the Fermi level lies in the band, and its size is rough", "VASP supplied the band edges' small steps from the k-mesh to the true extrema, and the spin–orbit shift"], "caution": "Some of these results are doubtful; see the notes after them.", "electron_barrier_eV": 0.56, "hole_barrier_eV": 0.55, "hse06_band_gap_eV": 1.12, "interface_energy_J_per_m2": 0.69, "interface_energy_with_no_reservoir_J_per_m2": 0.95, "values_are": "means over the cells", "cells_without_a_result": 0, "barrier_standard_error_eV": 0.15, "barrier_standard_error_is": "from the difference between a cell's two interfaces", "chemical_potentials_against_the_elements_eV": {"Si": 0.0, "Ni": -0.28, "In": -0.19}, "cells": [{"contact_face": "(0001)", "contact_strains_percent": [1.3, 1.3], "area_angstrom2": 51.3, "formula": "In21Ni20Si64", "electron_barrier_eV": 0.56, "hole_barrier_eV": 0.55, "interface_energy_J_per_m2": 0.69, "rough_electron_barriers_at_the_semiconductors_upper_and_lower_faces_from_the_field_in_its_middle_eV": [0.71, 0.42], "k_mesh": [4, 4, 1], "largest_force_eV_per_angstrom": 0.058, "relaxation_settled": true, "thickest_mixed_layer_angstrom": 2.1, "contact_atoms": 41, "contact_atoms_over_3.6_angstrom_from_the_semiconductors": 21, "structure_from_the_learned_potential": {"lattice_angstrom": [[7.693, 0.0, 0.0], [-3.846, 6.662, 0.0], [-0.572, -2.139, 37.942]], "species": ["In", "In", "In", "Ni", "Ni", "In", "In", "In", "Ni", "Ni", "Ni", "Ni", "Si", "Ni", "Si", "Si", "Si", "Si", "Si", "Si", "Si", "Si", "Si", "Si", "Si", "Si", "Si", "Si", "Si", "Si", "Si", "Si", "Si", "Si", "Si", "Si", "Si", "Si", "Si", "Si", "Si", "Si", "Si", "Si", "Si", "Si", "Si", "Si", "Si", "Si", "Si", "Si", "Si", "Si", "Si", "Si", "Si", "Si", "Si", "Si", "Si", "Si", "Si", "Si", "Si", "Si", "Si", "Si", "Si", "Si", "Si", "Si", "Si", "Ni", "Ni", "Si", "Ni", "Ni", "Si", "Si", "Ni", "Si", "In", "In", "Ni", "Ni", "In", "In", "In", "In", "In", "In", "In", "Ni", "Ni", "Ni", "In", "In", "In", "Ni", "Ni", "Ni", "In", "In", "In"], "cartesian_positions_angstrom": [[1.182, 6.672, -15.558], [1.345, 2.31, -15.556], [5.19, 4.351, -15.561], [0.01, 4.45, -14.449], [3.86, 2.225, -14.232], [-1.464, 6.625, -13.814], [-1.141, 2.083, -13.815], [2.63, 4.63, -13.814], [1.46, 2.367, -12.962], [5.177, 4.232, -12.964], [4.931, 0.084, -12.958], [-3.838, 6.668, -12.486], [3.86, 2.225, -11.949], [0.005, 4.442, -11.823], [2.051, 5.62, -11.26], [0.005, 2.083, -11.261], [-2.037, 5.629, -11.26], [2.001, 3.312, -10.746], [5.728, 3.288, -10.744], [3.835, 0.07, -10.746], [-3.841, 6.665, -10.199], [1.927, 3.297, -8.338], [5.746, 3.351, -8.337], [0.036, 6.679, -8.338], [-3.841, 6.662, -7.951], [0.006, 4.442, -7.539], [1.986, 1.119, -7.445], [3.829, 4.387, -7.445], [5.738, 1.158, -7.446], [1.923, 1.11, -5.104], [0.0, 4.442, -5.104], [5.77, 1.11, -5.104], [3.846, 4.442, -5.104], [3.846, 2.221, -4.318], [1.923, 5.552, -4.318], [0.0, 2.221, -4.318], [-1.923, 5.552, -4.318], [3.846, 2.221, -1.963], [1.923, 5.552, -1.963], [0.0, 2.221, -1.963], [-1.923, 5.552, -1.963], [-1.923, 3.331, -1.178], [-3.846, 6.662, -1.178], [1.923, 3.331, -1.178], [0.0, 6.662, -1.178], [-1.923, 3.331, 1.178], [-3.846, 6.662, 1.178], [1.923, 3.331, 1.178], [0.0, 6.662, 1.178], [0.0, 4.442, 1.963], [1.923, 1.11, 1.963], [3.846, 4.442, 1.963], [5.77, 1.11, 1.963], [0.0, 4.442, 4.318], [1.923, 1.11, 4.318], [3.846, 4.442, 4.318], [5.77, 1.11, 4.318], [1.923, 5.552, 5.104], [3.846, 2.221, 5.104], [-1.923, 5.552, 5.104], [0.0, 2.221, 5.104], [0.01, 2.231, 7.434], [1.886, 5.538, 7.456], [3.848, 2.212, 7.472], [-1.911, 5.552, 7.494], [3.81, 6.664, 8.176], [-1.909, 3.312, 8.246], [1.928, 3.324, 8.262], [3.854, 0.009, 8.329], [7.366, 0.086, 10.492], [5.721, 3.25, 10.608], [1.959, 3.235, 10.632], [3.865, 0.148, 10.731], [3.892, 4.554, 10.936], [-0.057, 2.188, 11.37], [-1.932, 5.694, 11.437], [1.818, 5.632, 11.718], [3.79, 2.27, 11.718], [0.057, 4.323, 12.024], [5.71, 1.267, 12.137], [-3.668, 6.416, 12.689], [3.151, 4.109, 13.051], [1.756, 1.678, 13.372], [-1.845, 4.732, 14.082], [0.972, 4.259, 14.159], [4.451, 2.404, 14.267], [5.824, 0.002, 14.436], [-0.436, 2.369, 15.482], [3.159, 0.261, 15.614], [3.207, 4.271, 15.771], [4.684, 2.24, 17.171], [0.645, 4.584, 17.163], [0.639, 0.044, 17.171], [3.285, 4.523, 18.31], [3.281, 0.081, 18.232], [-0.55, 2.305, 18.2], [-1.847, 4.52, 19.034], [5.846, 0.079, 19.059], [2.001, 2.3, 18.973], [4.546, 2.309, 19.772], [0.736, 4.524, 19.775], [0.728, 0.07, 19.783], [3.28, 4.514, 20.902], [3.276, 0.088, 20.837], [-0.554, 2.304, 20.805]]}, "structure_relaxed_in_r2scan": {"lattice_angstrom": [[7.693, 0.0, 0.0], [-3.846, 6.662, 0.0], [-0.569, -2.153, 37.988]], "species": ["In", "In", "In", "Ni", "Ni", "In", "In", "In", "Ni", "Ni", "Ni", "Ni", "Si", "Ni", "Si", "Si", "Si", "Si", "Si", "Si", "Si", "Si", "Si", "Si", "Si", "Si", "Si", "Si", "Si", "Si", "Si", "Si", "Si", "Si", "Si", "Si", "Si", "Si", "Si", "Si", "Si", "Si", "Si", "Si", "Si", "Si", "Si", "Si", "Si", "Si", "Si", "Si", "Si", "Si", "Si", "Si", "Si", "Si", "Si", "Si", "Si", "Si", "Si", "Si", "Si", "Si", "Si", "Si", "Si", "Si", "Si", "Si", "Si", "Ni", "Ni", "Si", "Ni", "Ni", "Si", "Si", "Ni", "Si", "In", "In", "Ni", "Ni", "In", "In", "In", "In", "In", "In", "In", "Ni", "Ni", "Ni", "In", "In", "In", "Ni", "Ni", "Ni", "In", "In", "In"], "cartesian_positions_angstrom": [[1.152, 6.672, -15.549], [1.329, 2.306, -15.572], [5.188, 4.368, -15.554], [0.0, 4.446, -14.478], [3.863, 2.236, -14.268], [-1.458, 6.626, -13.746], [-1.141, 2.112, -13.742], [2.601, 4.629, -13.755], [1.464, 2.358, -12.957], [5.13, 4.211, -12.929], [4.918, 0.118, -12.932], [-3.84, 6.675, -12.478], [3.863, 2.218, -11.974], [0.035, 4.442, -11.84], [2.088, 5.646, -11.236], [0.018, 2.066, -11.238], [-2.046, 5.633, -11.236], [2.014, 3.325, -10.779], [5.742, 3.295, -10.766], [3.838, 0.056, -10.765], [-3.824, 6.674, -10.16], [1.93, 3.292, -8.36], [5.748, 3.346, -8.352], [0.033, 6.668, -8.35], [-3.843, 6.66, -7.919], [0.008, 4.434, -7.543], [1.99, 1.116, -7.448], [3.83, 4.381, -7.449], [5.728, 1.156, -7.45], [1.923, 1.11, -5.104], [0.0, 4.442, -5.104], [5.77, 1.11, -5.104], [3.846, 4.442, -5.104], [3.846, 2.221, -4.318], [1.923, 5.552, -4.318], [0.0, 2.221, -4.318], [-1.923, 5.552, -4.318], [3.846, 2.221, -1.963], [1.923, 5.552, -1.963], [0.0, 2.221, -1.963], [-1.923, 5.552, -1.963], [-1.923, 3.331, -1.178], [-3.846, 6.662, -1.178], [1.923, 3.331, -1.178], [0.0, 6.662, -1.178], [-1.923, 3.331, 1.178], [-3.846, 6.662, 1.178], [1.923, 3.331, 1.178], [0.0, 6.662, 1.178], [0.0, 4.442, 1.963], [1.923, 1.11, 1.963], [3.846, 4.442, 1.963], [5.77, 1.11, 1.963], [0.0, 4.442, 4.318], [1.923, 1.11, 4.318], [3.846, 4.442, 4.318], [5.77, 1.11, 4.318], [1.923, 5.552, 5.104], [3.846, 2.221, 5.104], [-1.923, 5.552, 5.104], [0.0, 2.221, 5.104], [0.02, 2.212, 7.435], [1.883, 5.533, 7.446], [3.85, 2.207, 7.473], [-1.899, 5.537, 7.49], [3.818, 6.638, 8.154], [-1.897, 3.297, 8.238], [1.928, 3.329, 8.26], [3.858, 0.004, 8.335], [7.33, 0.082, 10.461], [5.719, 3.228, 10.601], [1.951, 3.257, 10.624], [3.894, 0.156, 10.74], [3.906, 4.564, 10.86], [-0.067, 2.17, 11.322], [-1.915, 5.69, 11.427], [1.816, 5.616, 11.734], [3.807, 2.289, 11.707], [0.054, 4.282, 12.036], [5.726, 1.27, 12.179], [-3.665, 6.395, 12.653], [3.201, 4.145, 13.006], [1.753, 1.668, 13.324], [-1.854, 4.762, 14.088], [0.964, 4.333, 14.182], [4.407, 2.446, 14.241], [5.917, 0.029, 14.496], [-0.41, 2.4, 15.52], [3.176, 0.23, 15.617], [3.149, 4.221, 15.81], [4.685, 2.236, 17.175], [0.631, 4.604, 17.208], [0.623, 0.027, 17.16], [3.254, 4.5, 18.354], [3.258, 0.068, 18.272], [-0.584, 2.285, 18.254], [-1.866, 4.52, 19.066], [5.845, 0.078, 19.092], [1.989, 2.305, 18.978], [4.538, 2.317, 19.788], [0.738, 4.551, 19.815], [0.752, 0.11, 19.785], [3.269, 4.509, 20.965], [3.278, 0.094, 20.876], [-0.559, 2.309, 20.841]]}}], "notes_on_the_results": {"notes": ["in its cell the two crystals have mixed, so the interface isn't abrupt: the barrier there is that of the mixed layer found, and not of the contact's own crystal and face, and the interface energy includes the heat of that reaction, as far as this thin cell and short search let it go", "the search could add or remove atoms at the chemical potentials given, as if from a reservoir, and the interface energy includes what that gained; had the two crystals been their only source, with pure elements left over, the same cells would give 0.95 J/m², or less if those elements reacted in turn"]}, "run_times": ["structure search with the learned potential PET-MAD (105 atoms): 538 s on 16 vCPUs (AMD EPYC).", "r²SCAN relaxation in our DFT code (105 atoms): 49 s on 16 vCPUs (AMD EPYC).", "r²SCAN single point in our DFT code (105 atoms): 631 s on 16 vCPUs (Intel Xeon)."]}